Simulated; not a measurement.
{"formula": "VNi5Pt2", "space_group": "Pbam", "property": "plasma frequency and Fermi velocity", "method": {"name": "r²SCAN", "program": "The DFT code and BoltzTraP2 26.3.1", "known_error": "In our tests on 28 metals, its plasma frequencies missed the measured ones by 13% in the median and were mostly too high, most of all in the magnets Fe and FeSn, at 1.7 and 2.6 times the measured."}, "notes": ["BoltzTraP2 interpolated the bands from 480 irreducible k-points. The sums over the Fermi surface are at 300 K, without spin–orbit coupling. The plasma frequency is Drude's, unscreened. All electrons are taken to have one mean free path λ, which isn't calculated. Correlations that make electrons heavier are left out.", "These are the figures of the magnetic order that is given, and can change much with that order.", "The remaining notes are on the crystal's structure and ground state.", "r²SCAN can give a metal moments that are too large, or that the real one lacks, and can choose the wrong order."], "values": {"plasma_frequency_eV": 3.3, "rms_fermi_velocity_1e5_m_per_s": 1.98, "resistivity_times_mean_free_path_1e-16_ohm_m2": 11.6, "lowest_plasma_frequency_eV": 2.82, "highest_plasma_frequency_eV": 3.63, "resistivity_times_mean_free_path_along_best_axis_1e-16_ohm_m2": 9.08, "resistivity_times_mean_free_path_along_worst_axis_1e-16_ohm_m2": 16.5, "spin_polarisation_of_current_percent": 41}, "structure": {"cell": {"a": 5.144, "b": 10.3, "c": 3.634}, "sites": [["V", "2a", 0, 0, 0], ["Ni", "2c", 0, 0.5, 0], ["Ni", "4g", 0.0027, 0.2453, 0], ["Ni", "4h", 0.2477, 0.6256, 0.5], ["Pt", "4h", 0.2498, 0.3758, 0.5]], "relaxed_in": "r²SCAN", "starting_structure": "a calculated one from the Alexandria database"}, "ground_state": {"method": "r²SCAN", "program": "dft", "energy_above_hull_meV_per_atom": 27, "magnetic_order": "ferrimagnetic"}, "notes_on_the_results": {"notes": ["The plasma frequency is 3.63 eV along c, 3.39 along a and 2.82 along b, with a root mean square of 3.30.", "The resistivity times λ is 9.08 × 10⁻¹⁶ Ω m² along c, 11.4 along a and 16.5 along b, with a harmonic mean of 11.6.", "The mean plasma frequency is 2.77 eV for the majority spin and 1.80 eV for the minority spin, which add in squares. In these sums the two spins have 0.27 and 1.01 states per eV and atom, with root-mean-square velocities of 3.63 and 1.22 × 10⁵ m/s. With one relaxation time, the current's spin polarisation is 41%, in favour of the majority spin."]}, "run_times": {"this_property": ["r²SCAN single point with band energies, 8 runs (16 atoms, 448 k-points, spin-polarised): from 42 s (bands at 240 k-points) to 2.0 min (bands at 160 k-points) on 16 vCPUs, summing to 10 min.", "BoltzTraP2, band interpolation and Boltzmann transport, 3 runs (16 atoms): from 7 s (29 bands, 88 irreducible k-points) to 10 s (30 bands, 480 irreducible k-points) on 4 vCPUs (AMD EPYC), summing to 24 s.", "Together these used 2.7 vCPU-hours."]}}